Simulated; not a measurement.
{"formula": "SrTiO3", "space_group": "Pm-3m", "property": "the optical frequencies, with the atoms that move in each", "method": {"name": "lattice dynamics at Γ, starting from the crystal as relaxed in BEEF-vdW", "program": "VASP 6.6.1", "run_in": "BEEF-vdW", "as_run": ["VASP calculated the vibrations at Γ from displacements in BEEF-vdW, for the relaxed crystal."], "in_general": "The harmonic frequencies at the zone centre of the primitive cell are calculated in the ground state's own method and magnetic order, for a metal or an insulator. They leave out the longitudinal shift, anharmonicity and the rest of the zone, so they can't show that a crystal is stable. Against 15 or more crystals' measurements, r²SCAN's and HSE06's highest frequency was typically 2 or 3% off, more if soft. Our DFT code gives the force constants, or VASP the forces on displaced atoms, from which our own scripts take them. The scripts impose the crystal's symmetry and the acoustic sum rule, and find the modes."}, "notes": ["VASP calculated the vibrations at Γ from displacements in BEEF-vdW, for the relaxed crystal."], "caution": "Some of these results are doubtful; see the notes after them.", "values": {"lowest_optical_vibration_at_Γ_in_cm⁻¹": -169, "highest_vibration_at_Γ_without_the_longitudinal_shift_in_cm⁻¹": 504}, "structure": {"cell": {"a": 3.949}, "sites": [["Sr", "1a", 0, 0, 0], ["Ti", "1b", 0.5, 0.5, 0.5], ["O", "3c", 0, 0.5, 0.5]], "relaxed_in": "BEEF-vdW", "starting_structure": "a measured one from the Crystallography Open Database"}, "notes_on_the_results": {"notes": ["Optical vibrations at Γ in cm⁻¹, each with the element that has the largest share of its kinetic energy: 169i (×3, 61% O), 144 (×3, 51% Sr), 240 (×3, 100% O), 504 (×3, 99% O). In a polar crystal these are the transverse frequencies.", "An imaginary frequency means that in BEEF-vdW the crystal would distort along that vibration. Moving the atoms along the vibration at 169i cm⁻¹ would lower the space group to P4mm, R3m or Amm2, or further, depending on how its components are combined.", "With an imaginary vibration, no element's frequency in step with its copies is given, nor the root mean square of all."], "on_the_method": {"caveats": ["An imaginary frequency means that in BEEF-vdW the crystal would distort along that vibration."]}}, "run_times": {"this_calculation": ["VASP, BEEF-vdW forces in one displaced cell for Γ phonons, 8 runs (5 atoms, 256 k-points): 46 to 77 s each on 16 vCPUs (AMD EPYC), summing to 8.9 min."]}}